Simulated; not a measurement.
{"formula": "Na2CdSnS4", "space_group": "I-4", "property": "relaxed structure and ground state", "method": {"name": "LDA", "program": "dft", "in_general": "The crystal is relaxed with density functional theory in a plane-wave PAW code, using LDA, the local density approximation, with spin. DFT starts from a learned potential's guess (PET-MAD or PET-OMat) where that lies near the starting structure, and from the starting structure too where the guess goes far. A few collinear magnetic orders are tried wherever a moment survives, and the relaxation keeps the starting symmetry unless such an order lowers it. All this is at 0 K, for perfectly ordered crystals, without zero-point energy, spin–orbit coupling, a Hubbard U or long-range dispersion forces.", "caveats": ["Its PAW files were made for PBE, and in tests two programs' LDA formation energies typically differed by 0.01 eV per atom, and by 0.02 in oxides."]}, "structure": {"cell": {"a": 6.362, "c": 9.933}, "sites": [["Na", "2a", 0, 0, 0], ["Na", "2c", 0, 0.5, 0.25], ["Cd", "2b", 0, 0, 0.5], ["Sn", "2d", 0, 0.5, 0.75], ["S", "8g", 0.2144, 0.2621, 0.6246]], "relaxed_in": "LDA", "starting_structure": "a calculated one from the Materials Project", "before_relaxation": {"space_group": "C2", "cell": {"a": 9.004, "b": 10.498, "c": 6.467, "beta": 133.8}, "sites": [["Na", "2a", 0, 0, 0], ["Na", "2b", 0, 0.2537, 0.5], ["Cd", "2a", 0, 0.4873, 0], ["Sn", "2b", 0, 0.7374, 0.5], ["S", "4c", 0.2115, 0.6117, 0.4719], ["S", "4c", 0.2296, 0.8597, 0.9403]]}}, "values": {"volume_Å3_per_atom": 25.13, "density_g_per_cm3": 3.35, "formation_energy_eV_per_atom": -0.785, "band_gap_eV": 1.81, "least_direct_gap_eV": 1.81, "magnetic_order": "none"}, "notes_on_the_results": {"notes": ["Relaxed Na₂CdSnS₄: space group I-4, 8 atoms in the primitive cell, 25.13 Å³ per atom, 3.35 g/cm³", "The crystal began in space group C2 with 8 atoms in the primitive cell, and ended within 0.03 Å of this higher symmetry.", "Neighbours: Na1 has 4 S at 2.67 Å [NaS₄ tetrahedron, angles 102 to 125°]. Na2 has 4 S at 2.76 Å [NaS₄ tetrahedron, angles 102 to 126°]. Cd has 4 S at 2.48 Å [CdS₄ tetrahedron, angles 104 to 120°]. Sn has 4 S at 2.39 Å [SnS₄ tetrahedron, angles 106 to 117°]. S has 1 Sn at 2.39 Å, 1 Cd at 2.48 Å and 2 Na at 2.67 and 2.76 Å.", "DFT ends in this structure both from the starting structure and from a learned potential's guess.", "Formation energy: −0.785 eV per atom, from bcc Na (space group Im-3m), hcp Cd (space group P6_3/mmc), white Sn (space group I4_1/amd; LDA puts this form 18 meV per atom lower than grey Sn) and orthorhombic S₈ (space group Fddd).", "Magnetism: no moments survive from a start with parallel spins.", "Band gap (LDA): 1.81 eV, direct, at Γ."]}, "run_times": {"this_calculation": ["LDA single point, 2 runs (8 atoms, 48 k-points, spin-polarised): 7 s each on 4 vCPUs (AMD EPYC).", "LDA relaxation, 3 runs (8 atoms): from 7 s (3×3×3 k-mesh, 6 steps) to 20 s (48 k-points, 4 steps) on 4 vCPUs, summing to 37 s.", "LDA relaxation (8 atoms, 192 k-points, 5 steps): 13 s on 16 vCPUs (AMD EPYC).", "LDA single point with band energies, 2 runs (8 atoms, 4×4×4 k-mesh): 4 s (bands at 3 k-points) and 7 s (bands at 62 k-points) on 4 vCPUs (AMD EPYC).", "Together these used 7.6 vCPU-minutes."]}}